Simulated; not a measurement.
{"formula": "Cs2GeCl4", "space_group": "I4/mmm", "property": "relaxed structure and formation energy", "method": {"name": "r²SCAN+rVV10", "program": "dft"}, "notes": ["A learned potential took the relaxation's first steps, and DFT finished it. No distortion of lower symmetry was looked for, except any that an order of spins or orbitals brings, so the crystal may be unstable against one.", "The hull is built from a list of measured and predicted phases of these elements, in the same method. Most of those were relaxed by a learned potential and then loosely by DFT, which in a few left the potential's cell as it was.", "A label such as Cl1 counts that element's sites, in the structure's order.", "The formation energy is relative to bcc Cs, diamond Ge and Cl₂ molecules.", "Our list of phases has no other structure of this formula, so none was compared.", "The gap of a halide in r²SCAN+rVV10 is typically 25 to 35% too narrow, by our tests."], "structure": {"cell": {"a": 5.221, "c": 17.04}, "sites": [["Cs", "4e", 0, 0, 0.3575], ["Ge", "2a", 0, 0, 0], ["Cl", "4c", 0, 0.5, 0], ["Cl", "4e", 0, 0, 0.1564]], "relaxed_in": "r²SCAN+rVV10", "before_relaxation": {"source": "a calculated one from the Open Quantum Materials Database", "space_group": "I4/mmm", "cell": {"a": 5.287, "c": 17.266}, "sites": [["Cs", "4e", 0, 0, 0.3571], ["Ge", "2a", 0, 0, 0], ["Cl", "4c", 0, 0.5, 0], ["Cl", "4e", 0, 0, 0.1559]]}}, "values": {"formation_energy_eV_per_atom": -1.791, "energy_above_hull_meV_per_atom": 20, "cohesive_energy_eV_per_atom": 3.34, "band_gap_eV": 1.65, "gap_is_direct": true, "least_direct_gap_eV": 1.65, "density_g_per_cm3": 3.43, "volume_Å3_per_atom": 33.18, "magnetic_order": "none", "dimensions_of_bonding": 3, "is_polar": false, "nearest_neighbours_Å": {"Ge–Cl": 2.61, "Cs–Cl": 3.43}, "neighbours": {"Cs": "9 Cl (1 at 3.43, 4 at 3.57 and 4 at 3.70 Å)", "Ge": "6 Cl (4 at 2.61 and 2 at 2.66 Å) [GeCl₆ octahedron]", "Cl1": "2 Ge at 2.61 Å (180° apart) and 4 Cs at 3.57 Å", "Cl2": "1 Ge at 2.66 Å and 5 Cs (1 at 3.43 and 4 at 3.70 Å)"}, "lowest_mixture_of_other_formulas": [{"formula": "CsGeCl3", "space_group": "R3m", "share_of_atoms": 0.714, "formation_energy_eV_per_atom": -1.599, "structure_is_from": "the Materials Project"}, {"formula": "CsCl", "space_group": "Pm-3m", "share_of_atoms": 0.286, "formation_energy_eV_per_atom": -2.341, "structure_is_from": "the Materials Project"}], "energy_above_that_mixture_meV_per_atom": 20}, "notes_on_the_results": {"notes": ["Through its 6 Cl, Ge shares corners with 4 Ge (Ge–Cl–Ge 180°). That count leaves out Cs.", "No moments survive from a start with parallel spins.", "The band gap is direct, at the zone-boundary point k = (0.5, 0.5, 0). Here k is in the reciprocal axes of the conventional cell."], "on_the_method": {"known_error": "On compounds with a large volume per atom in our tests, it missed measured formation enthalpies by 0.06 eV per atom and volumes by 1.7% on average. Its competing phases and elements may have used any of our builds. Put on one zero, their energies agreed within 0.13 meV per atom in nine of ten, but about one magnetic run in fifty ended in another state."}}, "run_times": {"relaxation_and_ground_state": ["The learned potential PET-MAD, first guess at the structure, which DFT may not use (7 atoms): 18 s on 4 vCPUs (AMD EPYC).", "r²SCAN+rVV10 single point, 2 runs (7 atoms): 11 s (36 k-points, spin-polarised) and 11 s (147 k-points) on 4 vCPUs (Intel Xeon).", "r²SCAN+rVV10 relaxation (7 atoms, 36 k-points, 5 steps): 18 s on 4 vCPUs (Intel Xeon).", "r²SCAN+rVV10 single point with band energies, 6 runs (7 atoms, 36 k-points): from 6 s (bands at 7 k-points) to 15 s (bands at 16 k-points) on 4 vCPUs (Intel Xeon), summing to 62 s.", "Together these used 8.0 vCPU-minutes."]}}